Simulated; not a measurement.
{"formula": "La2CoMnO6", "space_group": "P2_1/c", "property": "orbital make-up of the electronic states", "method": {"name": "r²SCAN+U (U = 2.3 eV on Co and 1.7 eV on Mn), with Löwdin's projections of the states", "program": "our DFT code", "known_error": "In our tests on eleven compounds of Cr to Ni, VASP's U, which acts on other orbitals than our DFT code's, gave the d states 1 to 9 points more of the valence edge, in one made the lowest empty state another band's, and moved the d states' centre up by up to 0.4 eV and the anion's p down by up to 0.6 in the five where those were compared, while another choice of orbitals often changes a share by 10 to 60% of itself."}, "notes": ["Our DFT code projects the states on free atoms' orbitals, made orthogonal by Löwdin's method, and our own script averages over energy, so counts and shares are approximate.", "A shell's centre is the mean energy of the middle 80% of its filled states, over all its element's atoms, and its marks are the means around their 10% and 90% points. Its count includes its share of the bonds, so a formally empty shell has one too.", "What a shell has below the lowest energy that is counted, as in the 2s bands of N, O and F, is left out, so its count can be short.", "Energies are from the valence-band top, and states are counted down to −12 eV. A shell may have gaps between its marks, so its centre is a mean and needn't be a level. Weight in a distant band can pull a mark far out, and the centre too.", "The U lowers the filled states of the shell that it acts on and raises the empty ones, so these figures depend on its size.", "The shares of the highest filled and the lowest empty state are means over any states that are degenerate with them. Those within 0.3 eV can differ, since a flatter band nearby can outweigh that state.", "The rest of the states lies in shells that aren't named, such as most elements' outer s, or in no orbital, as between the atoms. Most metals' empty p shells aren't projected on, so their neighbours' counts and shares take in part of that weight.", "The d shell of La is wide enough to take in part of the neighbours' states, so its weight in the filled states can be too high.", "The f shell of La is empty in the free atom, so its count is mixed in from other states, and its weight in the filled states depends much on the projection.", "The remaining notes are on the crystal's structure and ground state.", "In our tests on oxides, the gap in r²SCAN with a U missed measured ones by 0.5 eV on average, and was about as often too wide as too narrow.", "r²SCAN+U can choose the wrong magnetic order, or give one to a crystal that really has none."], "caution": "The crystal's structure or ground state is in some doubt; see the notes after the results.", "values": {"filled_shells": {"La 5d": {"electrons_per_atom": 1.1, "centre_eV": -3.35, "lower_mark_eV": -5.4, "upper_mark_eV": -1.5}, "La 4f": {"electrons_per_atom": 0.2, "centre_eV": -2.39, "lower_mark_eV": -4.7, "upper_mark_eV": -1.1}, "Co 3d": {"electrons_per_atom": 7.1, "centre_eV": -2.81, "lower_mark_eV": -5.5, "upper_mark_eV": -0.3}, "Mn 3d": {"electrons_per_atom": 4.8, "centre_eV": -4.24, "lower_mark_eV": -5.8, "upper_mark_eV": -1.4}, "O 2p": {"electrons_per_atom": 4.9, "centre_eV": -2.93, "lower_mark_eV": -5.3, "upper_mark_eV": -1.1}}, "shares_within_0.3_eV_of_the_valence_band_top_percent": {"Co 3d": 51, "O 2p": 44, "La 5d": 2, "Mn 3d": 1, "La 4f": 1, "the rest": 2}, "shares_within_0.3_eV_of_the_conduction_band_bottom_percent": {"Mn 3d": 50, "O 2p": 34, "La 5d": 2, "La 4f": 2, "Co 3d": 1, "the rest": 12}, "shares_of_the_highest_filled_state_percent": {"O 2p": 70, "Co 3d": 27, "La 4f": 1, "the rest": 3}, "shares_of_the_lowest_empty_state_percent": {"Mn 3d": 51, "O 2p": 30, "La 4f": 2, "Co 3d": 2, "La 5d": 1, "the rest": 15}, "other_spins_edge_below_the_valence_band_top_eV": 0.1, "other_spins_edge_above_the_conduction_band_bottom_eV": 0.86, "top_and_bottom_have_opposite_spins": false}, "structure": {"cell": {"a": 5.521, "b": 5.518, "c": 9.559, "beta": 125.54}, "sites": [["La", "4e", 0.2443, 0.0294, 0.7502], ["Co", "2a", 0, 0, 0], ["Mn", "2d", 0.5, 0, 0.5], ["O", "4e", 0.1948, 0.2133, 0.4629], ["O", "4e", 0.2508, 0.7299, 0.4617], ["O", "4e", 0.3298, 0.0107, 0.2595]], "relaxed_in": "r²SCAN+U (U = 2.3 eV on Co and 1.7 eV on Mn)", "starting_structure": "a calculated one from the Materials Project"}, "ground_state": {"method": "r²SCAN+U", "program": "our DFT code", "energy_above_hull_meV_per_atom": 0, "magnetic_order": "ferromagnetic"}, "notes_on_the_results": {"notes": ["The remaining notes are on the crystal's structure and ground state.", "The electrons with a U may settle in several states, and this is the lowest that a search found in this cell."]}, "run_times": {"this_property": ["Our DFT code, r²SCAN+U single point with density of states (20 atoms, 100 k-points, 700-point k-mesh for the density of states, spin-polarised): 1.7 min on 16 vCPUs (AMD EPYC)."]}}